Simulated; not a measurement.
{"conductor": "RuAl (CsCl type)", "boundary": "Σ9 (114)[1-10] symmetric tilt boundary", "disorientation_deg": 38.9, "series": ["The resistance of grain boundaries in RuAl (CsCl type): symmetric tilt about [1-10]", "The resistance of grain boundaries in RuAl (CsCl type): the misorientation of the (114) twin, on other planes through [1-10]", "The resistance of the Σ9 (114)[1-10] symmetric tilt boundary in cubic conductors"], "method": "Landauer transmission at zero bias between two semi-infinite perfect crystals, from plane-wave PAW DFT in our DFT code, in r²SCAN, PBEsol and LAK (the meta-GGA of Lebeda, Aschebrock and Kümmel), all on one structure. The junction's potential comes from a slab of 136 atoms, with about 15 Å or more of each crystal, k-points that span 38 Å or more, a Gaussian smearing of 0.1 eV and no search for lower electronic states. The program then solved that slab again with Fermi–Dirac occupations at 300 K, on k-points that it chose for an error of 1% in the resistance (84 inequivalent ones in r²SCAN, where the table of runs counts the first run's). Each crystal's potential comes from a bulk run of its own. The plane waves fade out smoothly around 450 eV in r²SCAN, 360 eV in PBEsol and 570 eV in LAK. The conductance per area, G, is averaged over the electrons' energies at 300 K, with the atoms at rest, and is summed over 258 inequivalent k-points in r²SCAN, which the program refined. With G₁ and G₂ the perfect crystals' ballistic conductances, the specific resistance is 1/G − (1/G₁ + 1/G₂)/2, a formula that takes the arriving electrons' directions to be randomised. 1 fΩ m² is 10⁻¹⁵ Ω m².", "structure_found_by": "The clean boundary is flat, ordered and at 0 K. 712 trials on interatomic potentials, ranked by the learned potential PET-MAD, proposed its forms, at the crystal's own composition. r²SCAN relaxed the best in a periodic bicrystal, whose boundaries are about 12 Å apart, and this is the lowest that ended soundly, or the simplest that ties with it. It was then set between two perfect crystals at r²SCAN's lattice, which were held at the offset of that bicrystal's grains, and r²SCAN relaxed the 19 Å between them again, in a slab with about 7 Å or more of each.", "tests": "On 15 ordered grain boundaries in 11 conductors, 25 Å of each crystal in the slab changed the resistance by at most 0.5%. Relaxing a region about 10 Å thicker around each of those boundaries changed its resistance by at most 2%. As a second code, SIESTA with TBtrans repeated 200 of our smaller ordered boundaries in PBEsol, on the same structures and by the same formula. Of those, 95 had a guest, and 183 were drawn at random. It gave no result on 2 more. Our DFT code's whole resistance differed from SIESTA's by a median 1.3%, and by at most 20%.", "lab_check": "We found no usable measurement of the resistance of a boundary or fault in such a compound. On elemental metals' clean boundaries this method missed its lab check, as in earlier studies, since real polycrystals resisted up to several times as much.", "results": {"r²SCAN": {"specific_resistance_fOhm_m2": 0.806, "conductance_per_fOhm_m2": 0.6377, "perfect_crystal's_ballistic_conductance_per_fOhm_m2": 1.31, "percent_of_channels_reflected": 51.4, "program's_estimate_of_the_k_sum's_error_in_the_conductance_percent": 0.7}, "PBEsol": {"specific_resistance_fOhm_m2": 0.77, "conductance_per_fOhm_m2": 0.6539, "perfect_crystal's_ballistic_conductance_per_fOhm_m2": 1.32, "percent_of_channels_reflected": 50.4, "program's_estimate_of_the_k_sum's_error_in_the_conductance_percent": 0.7}, "LAK": {"specific_resistance_fOhm_m2": 0.843, "conductance_per_fOhm_m2": 0.6219, "perfect_crystal's_ballistic_conductance_per_fOhm_m2": 1.31, "percent_of_channels_reflected": 52.4, "program's_estimate_of_the_k_sum's_error_in_the_conductance_percent": 0.7}}, "range_across_methods_as_percent_of_their_mean": 9.0, "resistivity_that_one_such_boundary_across_a_line_every_10_nm_would_add_uOhm_cm": {"r²SCAN": 8.06, "PBEsol": 7.7, "LAK": 8.43}, "copper_calculated_likewise": {"boundary": "Σ5 (210)[001] symmetric tilt boundary", "specific_resistance_fOhm_m2": {"r²SCAN": 0.142, "PBEsol": 0.14, "LAK": 0.146}, "this_boundary's_over_that": {"r²SCAN": 5.7, "PBEsol": 5.5, "LAK": 5.8}}, "the_boundary": {"about": "In r²SCAN, for the clean boundary in the periodic bicrystal. A bond joins unlike atoms within 3.23 Å. An atom is disturbed if its neighbours lie, as a root mean square, over a tenth of the shortest bond from their places in either grain.", "lattice_constants_A": [2.983, 2.983, 2.983], "energy_J_m2": 1.645, "excess_volume_A3_per_A2": 0.27, "repeat's_area_A2": 37.8, "the_boundary's_plane_is": "a glide plane", "disturbed_atoms_per_nm2": 37.1, "net_bonds_missing_per_nm2": 10.6, "shortest_distances_A": {"bicrystal": {"Al–Al": 2.73, "Al–Ru": 2.41, "Ru–Ru": 2.56}, "bulk": {"Al–Al": 2.98, "Al–Ru": 2.58, "Ru–Ru": 2.98}}}, "its_electrons": {"method": "r²SCAN", "percent_reflected_at_0.15_eV_below_the_Fermi_level_at_it_and_0.15_eV_above": [50, 51, 54], "least_and_most_Bader_charge_e": {"between_the_crystals": {"Al": [1.94, 2.13], "Ru": [-2.39, -1.32]}, "in_the_lower_crystal": {"Ru": -2.12, "Al": 2.12}}}, "structure": {"repeat_in_the_plane_A": [[4.2186, 0.0, 0.0], [0.0, 8.9491, 0.0]], "lower_crystal": {"fills_the_heights_below_A": 2.945, "vectors_A": [[4.2186, 0.0, 0.0], [0.0, 8.9491, 0.0], [-2.1093, 1.9887, 0.7031]], "atoms_A": [["Ru", 2.109, 0.746, 4.0], ["Al", 2.109, 2.237, 6.109]]}, "atoms_between_A": [["Al", 2.109, 3.231, 3.29], ["Ru", 0.0, 7.707, 3.287], ["Al", 0.0, 5.216, 3.996], ["Ru", 2.109, 0.751, 3.998], ["Al", 2.109, 7.213, 4.701], ["Ru", 0.0, 2.738, 4.704], ["Al", 0.0, 0.248, 5.404], ["Ru", 2.109, 4.714, 5.407], ["Al", 2.109, 2.241, 6.112], ["Ru", 0.0, 6.705, 6.091], ["Ru", 2.109, 8.707, 6.805], ["Al", 0.0, 4.232, 6.833], ["Al", 2.109, 6.195, 7.487], ["Ru", 0.0, 1.755, 7.519], ["Al", 0.0, 8.193, 8.181], ["Ru", 2.109, 3.718, 8.255], ["Al", 2.109, 1.275, 8.912], ["Ru", 0.0, 5.738, 8.947], ["Ru", 2.109, 7.676, 9.566], ["Al", 0.0, 3.225, 9.705], ["Ru", 0.0, 0.765, 10.229], ["Al", 2.109, 5.22, 10.288], ["Al", 0.0, 7.269, 11.117], ["Ru", 2.109, 2.708, 11.401], ["Al", 2.109, 0.208, 11.47], ["Ru", 0.0, 4.837, 11.674], ["Ru", 0.0, 0.362, 12.762], ["Al", 2.109, 4.683, 12.967], ["Ru", 2.109, 7.182, 13.036], ["Al", 0.0, 2.794, 13.319], ["Al", 2.109, 0.746, 14.149], ["Ru", 0.0, 5.239, 14.208], ["Al", 0.0, 7.699, 14.731], ["Ru", 2.109, 3.201, 14.87], ["Ru", 0.0, 1.263, 15.49], ["Al", 2.109, 5.75, 15.525], ["Ru", 2.109, 8.192, 16.182], ["Al", 0.0, 3.718, 16.256], ["Ru", 0.0, 6.229, 16.917], ["Al", 2.109, 1.721, 16.949], ["Al", 0.0, 8.707, 17.604], ["Ru", 2.109, 4.232, 17.632], ["Al", 2.109, 6.715, 18.324], ["Ru", 0.0, 2.231, 18.346], ["Al", 0.0, 4.723, 19.033], ["Ru", 2.109, 0.239, 19.03], ["Al", 2.109, 2.739, 19.735], ["Ru", 0.0, 7.212, 19.732], ["Al", 0.0, 0.741, 20.44], ["Ru", 2.109, 5.226, 20.438], ["Al", 2.109, 7.705, 21.146], ["Ru", 0.0, 3.232, 21.149]], "upper_crystal": {"fills_the_heights_above_A": 21.491, "vectors_A": [[-4.2186, 0.0, 0.0], [0.0, -8.9491, 0.0], [2.1093, -1.9887, 0.7031]], "atoms_A": [["Ru", 2.109, 8.203, 16.218], ["Al", 2.109, 6.712, 18.327]]}}, "run_times": ["r²SCAN relaxation between two leads, in our DFT code (92 atoms): 11 s on one H100.", "r²SCAN transmission in our DFT code (136 atoms): 138 s on one H200.", "PBEsol transmission in our DFT code (136 atoms): 128 s on one H200.", "LAK transmission in our DFT code (136 atoms): 172 s on one H200."]}